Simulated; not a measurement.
{"material": "amorphous SiO₂/largely crystalline HfO₂ with an oxide layer of Ho, at 10.9×10¹⁴ cations/cm²", "family": "thinner and thicker dipole layers between amorphous silica and largely crystalline hafnia", "design": {"dopant": "Ho", "codopant": null, "share": 50, "cations": 12}, "added_cations_1e14_per_cm2": {"Ho": 10.88}, "method": "Learned potentials made this structure. NEP89 quenched the two films, and PET-MAD relaxed them, and then, with every mass set to 25 u, melted the middle of the stack at 5000 K, held it at 3200 K for 4.5 ps, cooled it to 1400 K in 9 ps and then to 100 K, and relaxed it. r²SCAN in our DFT code at 500 eV (PAW, Γ point, dipole correction) then relaxed it for up to 12 steps, towards 0.12 eV/Å. Atoms tagged 0 stayed where the potentials put them, and those tagged 2 moved as one body. The undoped stacks' and crystalline oxides' values were calculated beforehand in our DFT code, with the same PAW files. A threshold shift is the vacuum step of a blank, which is the same stack with a layer of HfO₂, less this stack's. The learned potential is poor for open 4f shells, so it melted Y in place of Ho, and only the DFT relaxation tells the two apart. There Ho is trivalent, with its 4f electrons held in the core, so their levels are left out of the gap. The blank's layer has as many cations as this one. What HSE06 adds to the blank is taken from a blank with eight. No cell was tested for whether bonds still join the silica to the hafnia.", "check_against_measurements": "At this dose the method failed its check. With La, Al and Y, mean shifts from the blank were 0.37 V off, where predicting no shift gives 0.29, though the three came out in the measured order. From the stack with no layer, which wasn't the check's zero, they were 0.20 V off. The measured values were interpolated or scaled from other doses, and the other elements and quantities are unchecked at this one. No measured shift was compared for Ho.", "limits": "There is no silicon channel, gate metal or fixed charge, and the layer was put at the interface by hand. The potentials have no explicit long-range electrostatics. PET-MAD's energies favour large dipoles more than r²SCAN's do, so it probably exaggerates differences between layers. The slab's free faces can set its gap. The melt's height is fixed by an assumed volume for each oxide, which the added thickness mostly repeats.", "note": "This is one small glass. Its step scatters from glass to glass by 0.6 to 1.2 V, depending on the layer, so only the mean of many is a prediction. A state's shares are as our DFT code divides it among the atoms, and another division would give other shares.", "caution": "Some of these results are doubtful; see the notes after them.", "zero_of_the_shifts": "The blank only adds HfO₂ to HfO₂, which should shift nothing, yet its vacuum step lies 0.41 ± 0.05 V from that of the stack with no layer, for an unknown cause. So the zero of these shifts is unsure by about that much, and those from the blank were mostly more negative than the measured ones.", "threshold_shift_of_all_cells_V": {"mean": -0.715, "standard_error": 0.075, "cells": 128, "mean_from_the_stack_with_no_layer": -0.305}, "r2SCAN": {"vacuum_step_hafnia_less_silica_eV": -1.006, "slab_gap_eV": 4.337, "highest_filled_state_shares": {"O": 0.95, "Si": 0.02, "Hf": 0.0, "Ho": 0.03}, "lowest_empty_state_shares": {"O": 0.4, "Si": 0.0, "Hf": 0.6, "Ho": 0.0}, "threshold_shift_V": -1.317, "largest_force_left_eV_per_angstrom": 2.261, "dopants": {"Ho": {"effective_coordination_number": 5.28, "oxygen_bond_angstrom": 2.245, "share_of_its_oxygens_on_Si": 0.8, "share_of_its_oxygens_on_Hf": 0.27}}, "Si_O_Si_bridges": 32, "oxygens_on_one_Si": 32, "O_O_bonds": 0}, "structure_from_the_learned_potentials": {"cell_angstrom": [10.5, 10.5, 31.0], "elements": "O O O O O Si Si O Si Si Si Si O O O O O O Si O O O Si O Si Si O Si Si O O O O O O Si O O O O Si O O O O Si Si Si O O O Si Si Si O O O O O O O Si O O O Si O O Si Si O O Hf Hf O Hf Hf O Hf O O O O O Hf O O O O Hf O O Hf Hf Hf Hf Hf O Hf O O Hf Hf O O O O O O O O Hf O O Hf O Hf O O O O O Hf O O Hf O O O O O Hf O O O O Hf O Hf O O O Hf O O Ho Ho O Ho Ho Ho O Ho O O Ho O Ho Ho O O Ho O O O O Ho O O O O Ho O O", "tags": "111000101010110100111100010011000101110011101011010100111101110001110000212121122211121111122121111122212111222222222221211111122122211121121222111111111111111111111111111111", "positions_angstrom": [[7.49, 0.796, 10.12], [1.605, 7.762, 10.298], [7.622, 7.767, 14.995], [3.056, 2.138, 5.564], [9.836, 2.84, 7.857], [6.588, 8.017, 8.814], [3.414, 10.488, 14.943], [6.633, 6.939, 7.61], [2.671, 9.027, 10.228], [5.746, 5.693, 7.122], [4.262, 5.169, 17.117], [9.728, 3.36, 6.303], [9.245, 9.18, 13.554], [1.8, 10.436, 14.918], [7.892, 8.933, 8.659], [2.19, 10.195, 11.203], [4.562, 0.267, 6.732], [6.863, 2.815, 7.797], [5.217, 7.641, 11.41], [10.267, 4.033, 11.816], [4.688, 6.114, 11.653], [6.414, 7.314, 10.284], [1.737, 2.535, 6.398], [1.404, 1.349, 7.474], [3.181, 6.99, 6.977], [1.938, 6.344, 9.554], [0.522, 5.616, 8.806], [4.098, 9.515, 7.598], [8.993, 7.643, 14.138], [6.49, 0.436, 15.439], [2.936, 9.624, 8.75], [5.341, 8.984, 8.487], [10.031, 4.957, 6.428], [4.096, 8.604, 10.865], [1.696, 6.51, 6.576], [10.486, 2.479, 11.546], [4.08, 9.022, 15.271], [9.382, 1.307, 14.809], [3.284, 7.019, 8.612], [5.412, 4.876, 8.483], [9.067, 2.776, 15.43], [0.397, 1.936, 9.985], [8.834, 6.546, 12.858], [1.871, 3.975, 7.166], [2.4, 5.731, 13.119], [6.883, 3.196, 6.202], [0.767, 8.872, 18.23], [3.355, 5.159, 11.988], [3.531, 8.483, 6.476], [9.957, 9.597, 17.655], [0.426, 2.668, 5.442], [5.617, 0.552, 16.766], [5.512, 3.273, 8.597], [0.095, 1.511, 8.43], [2.548, 5.207, 10.524], [6.354, 1.665, 12.43], [3.995, 0.806, 16.327], [1.58, 7.596, 17.752], [6.562, 4.777, 6.073], [1.326, 1.92, 12.352], [7.541, 3.564, 11.008], [8.591, 10.172, 9.532], [9.449, 0.382, 8.332], [4.343, 6.039, 6.397], [8.344, 2.953, 5.595], [6.871, 2.105, 10.927], [5.448, 2.504, 10.048], [3.95, 3.685, 12.362], [0.892, 5.282, 7.268], [4.426, 1.811, 6.355], [4.299, 2.592, 7.778], [5.72, 2.302, 5.507], [7.443, 1.67, 25.128], [0.466, 2.62, 21.362], [2.19, 0.527, 25.547], [0.441, 7.717, 21.5], [3.942, 1.677, 25.127], [7.333, 3.868, 19.934], [9.163, 10.495, 20.213], [2.187, 5.78, 25.555], [0.44, 2.93, 23.549], [9.19, 8.22, 25.496], [9.186, 1.479, 21.651], [3.911, 9.134, 19.837], [3.971, 2.561, 21.476], [5.695, 0.526, 25.55], [4.366, 3.948, 16.026], [2.238, 6.728, 21.67], [0.751, 3.767, 19.694], [7.443, 2.546, 21.435], [9.257, 4.007, 21.76], [0.438, 5.456, 23.74], [3.938, 6.93, 25.125], [2.217, 0.023, 20.233], [9.191, 9.588, 24.018], [5.654, 5.266, 20.231], [7.404, 7.855, 21.436], [5.672, 4.01, 21.899], [9.102, 5.306, 20.136], [7.533, 1.173, 19.766], [9.188, 5.778, 25.558], [0.439, 1.673, 25.128], [5.691, 9.591, 24.022], [3.966, 6.452, 19.824], [5.69, 5.782, 25.554], [2.188, 9.282, 21.859], [5.661, 9.307, 21.79], [2.17, 4.058, 21.874], [7.442, 0.205, 23.73], [5.689, 2.969, 25.502], [9.191, 2.965, 25.51], [2.189, 9.594, 24.019], [2.187, 8.221, 25.491], [0.439, 8.182, 23.538], [7.441, 6.927, 25.127], [0.439, 0.208, 23.732], [9.19, 4.337, 24.035], [7.449, 2.928, 23.549], [5.686, 8.223, 25.497], [5.698, 1.448, 21.49], [3.941, 8.182, 23.539], [0.438, 6.252, 19.992], [2.254, 5.243, 20.182], [9.15, 6.779, 21.69], [7.468, 9.193, 19.936], [5.775, 10.432, 20.001], [0.433, 1.038, 19.926], [7.445, 8.177, 23.54], [3.939, 5.455, 23.742], [1.973, 10.056, 18.117], [3.943, 0.208, 23.734], [5.69, 4.343, 24.032], [2.192, 2.968, 25.502], [5.826, 1.918, 17.625], [9.088, 4.907, 18.176], [9.344, 2.474, 17.048], [0.438, 6.929, 25.124], [3.926, 3.831, 19.954], [3.951, 7.862, 21.427], [9.189, 0.522, 25.548], [9.244, 9.308, 21.856], [7.442, 5.454, 23.741], [2.187, 4.341, 24.031], [3.942, 2.93, 23.545], [0.466, 8.962, 19.875], [7.399, 3.473, 17.741], [0.49, 4.194, 17.37], [4.446, 6.657, 16.552], [5.469, 3.253, 14.219], [3.585, 2.548, 17.888], [3.358, 1.602, 11.824], [5.546, 9.868, 17.891], [0.433, 0.714, 16.453], [3.86, 1.186, 19.726], [5.651, 6.748, 21.715], [0.255, 10.244, 12.326], [9.528, 9.605, 10.684], [7.24, 5.47, 11.925], [7.745, 0.306, 13.674], [7.372, 6.399, 19.944], [9.338, 1.449, 12.128], [3.645, 8.482, 17.557], [1.614, 2.361, 17.148], [5.963, 8.162, 12.702], [5.543, 4.848, 18.116], [10.188, 3.923, 15.12], [5.627, 7.276, 14.674], [10.319, 7.042, 14.811], [6.124, 5.225, 13.75], [3.979, 0.918, 13.728], [2.794, 4.858, 17.865], [0.268, 5.359, 13.489], [2.215, 1.509, 21.672], [7.51, 3.227, 15.329]]}, "structure_after_r2SCAN": {"cell_angstrom": [10.5, 10.5, 31.0], "elements": "O O O O O Si Si O Si Si Si Si O O O O O O Si O O O Si O Si Si O Si Si O O O O O O Si O O O O Si O O O O Si Si Si O O O Si Si Si O O O O O O O Si O O O Si O O Si Si O O Hf Hf O Hf Hf O Hf O O O O O Hf O O O O Hf O O Hf Hf Hf Hf Hf O Hf O O Hf Hf O O O O O O O O Hf O O Hf O Hf O O O O O Hf O O Hf O O O O O Hf O O O O Hf O Hf O O O Hf O O Ho Ho O Ho Ho Ho O Ho O O Ho O Ho Ho O O Ho O O O O Ho O O O O Ho O O", "tags": "111000101010110100111100010011000101110011101011010100111101110001110000212121122211121111122121111122212111222222222221211111122122211121121222111111111111111111111111111111", "positions_angstrom": [[7.349, 0.633, 9.953], [1.605, 7.83, 10.283], [7.711, 7.43, 14.702], [3.056, 2.138, 5.564], [9.836, 2.84, 7.857], [6.588, 8.017, 8.814], [3.456, 10.193, 14.38], [6.633, 6.939, 7.61], [2.655, 9.115, 10.254], [5.746, 5.693, 7.122], [4.436, 4.779, 16.525], [9.728, 3.36, 6.303], [9.477, 9.01, 13.552], [1.821, 10.221, 14.383], [7.892, 8.933, 8.659], [2.07, 10.332, 11.112], [4.562, 0.267, 6.732], [6.863, 2.815, 7.797], [5.299, 7.826, 11.413], [9.888, 4.156, 11.62], [4.598, 6.495, 12.094], [6.359, 7.266, 10.252], [1.737, 2.535, 6.398], [1.404, 1.349, 7.474], [3.181, 6.99, 6.977], [1.957, 6.415, 9.554], [0.522, 5.616, 8.806], [4.098, 9.515, 7.598], [9.193, 7.466, 14.028], [6.64, 0.015, 14.91], [2.936, 9.624, 8.75], [5.341, 8.984, 8.487], [10.031, 4.957, 6.428], [4.1, 8.731, 10.883], [1.696, 6.51, 6.576], [10.37, 2.598, 11.392], [4.063, 8.68, 14.627], [9.612, 0.915, 14.305], [3.284, 7.019, 8.612], [5.412, 4.876, 8.483], [9.276, 2.366, 14.935], [0.471, 2.044, 9.921], [9.266, 6.575, 12.605], [1.871, 3.975, 7.166], [2.434, 5.603, 13.214], [6.883, 3.196, 6.202], [0.882, 8.331, 17.612], [3.433, 5.283, 12.038], [3.531, 8.483, 6.476], [10.004, 9.138, 17.28], [0.426, 2.668, 5.442], [5.738, 0.144, 16.202], [5.512, 3.273, 8.597], [0.095, 1.511, 8.43], [2.628, 5.359, 10.579], [6.465, 1.596, 12.227], [4.109, 0.398, 15.782], [1.739, 7.105, 17.095], [6.562, 4.777, 6.073], [1.246, 2.283, 12.274], [7.573, 3.374, 10.455], [8.585, 10.141, 9.527], [9.449, 0.382, 8.332], [4.343, 6.039, 6.397], [8.344, 2.953, 5.595], [6.835, 1.982, 10.687], [5.334, 2.395, 9.988], [4.097, 3.798, 12.161], [0.892, 5.282, 7.268], [4.426, 1.811, 6.355], [4.299, 2.592, 7.778], [5.72, 2.302, 5.507], [7.597, 0.989, 24.495], [0.59, 1.962, 20.737], [2.344, -0.155, 24.914], [0.6, 7.108, 20.867], [4.097, 0.995, 24.494], [7.501, 3.251, 19.318], [9.306, 9.841, 19.485], [2.341, 5.099, 24.922], [0.594, 2.248, 22.916], [9.344, 7.538, 24.864], [9.334, 0.818, 20.979], [4.032, 8.534, 19.159], [4.118, 1.932, 20.832], [5.849, -0.155, 24.918], [4.618, 3.612, 15.398], [2.38, 6.101, 21.105], [0.806, 3.213, 19.131], [7.601, 1.891, 20.788], [9.393, 3.344, 21.171], [0.592, 4.774, 23.107], [4.092, 6.249, 24.492], [2.378, -0.572, 19.595], [9.345, 8.906, 23.385], [5.814, 4.672, 19.664], [7.568, 7.228, 20.797], [5.816, 3.356, 21.27], [9.285, 4.678, 19.565], [7.67, 0.533, 19.124], [9.342, 5.097, 24.925], [0.594, 0.992, 24.495], [5.846, 8.91, 23.389], [4.106, 5.83, 19.294], [5.844, 5.101, 24.921], [2.365, 8.658, 21.23], [5.79, 8.67, 21.147], [2.336, 3.407, 21.258], [7.597, -0.476, 23.097], [5.844, 2.287, 24.869], [9.345, 2.283, 24.877], [2.344, 8.912, 23.386], [2.341, 7.54, 24.858], [0.593, 7.5, 22.905], [7.595, 6.246, 24.494], [0.593, -0.473, 23.099], [9.344, 3.656, 23.402], [7.604, 2.246, 22.916], [5.84, 7.541, 24.864], [5.841, 0.811, 20.854], [4.095, 7.501, 22.906], [0.618, 5.678, 19.347], [2.409, 4.658, 19.636], [9.324, 6.134, 21.073], [7.593, 8.555, 19.288], [5.918, 9.826, 19.367], [0.587, 0.449, 19.268], [7.599, 7.496, 22.908], [4.093, 4.773, 23.109], [2.046, 9.558, 17.44], [4.098, -0.473, 23.102], [5.844, 3.661, 23.399], [2.346, 2.286, 24.869], [5.973, 1.502, 17.055], [9.224, 4.435, 17.59], [9.5, 2.015, 16.55], [0.592, 6.248, 24.491], [4.058, 3.238, 19.326], [4.098, 7.266, 20.793], [9.343, -0.16, 24.915], [9.408, 8.654, 21.176], [7.596, 4.773, 23.108], [2.341, 3.659, 23.398], [4.096, 2.249, 22.912], [0.725, 8.36, 19.267], [7.533, 3.081, 17.128], [0.662, 3.762, 16.888], [4.645, 6.279, 15.972], [5.843, 3.242, 13.623], [3.778, 2.142, 17.293], [3.208, 1.774, 11.6], [5.663, 9.408, 17.262], [0.52, 0.32, 16.113], [4.002, 0.617, 19.07], [5.81, 6.132, 21.124], [0.258, 10.416, 12.45], [9.358, 9.629, 10.819], [8.119, 5.215, 11.432], [7.649, -0.217, 13.092], [7.534, 5.77, 19.36], [9.282, 1.532, 11.88], [3.733, 8.105, 16.843], [1.786, 1.933, 16.629], [6.213, 8.573, 12.507], [5.691, 4.402, 17.539], [10.38, 3.552, 14.723], [5.796, 6.967, 14.12], [10.374, 6.728, 14.837], [6.701, 5.102, 13.056], [3.964, 0.68, 13.193], [2.974, 4.404, 17.238], [0.378, 5.218, 13.424], [2.36, 0.872, 21.043], [7.745, 2.905, 14.832]]}, "notes_on_the_results": {"known_limit": "Where our DFT code holds a lanthanide's 4f shell in the core, it uses pslibrary's PAW files with an added f projector. That projector was set by agreement with VASP, so a repeat in VASP isn't wholly independent. "}, "run_times": ["melt and quench of 2 cells with the learned potential PET-MAD, 64 runs (174 atoms): 2,765 to 5,926 s each on 4 vCPUs (AMD EPYC, Intel Xeon).", "r²SCAN relaxation in our DFT code, 128 runs (174 atoms): 174 to 1,104 s each on 16 vCPUs (AMD EPYC, Intel Xeon).", "HSE06 single point in our DFT code, 4 runs (174 atoms): 585 to 1,023 s each on 16 vCPUs (AMD EPYC, Intel Xeon)."]}